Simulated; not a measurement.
{"formula": "LiUO2(PO4)·4H2O", "space_group": "P4/n", "property": "phonon spectrum", "method": {"name": "harmonic phonons by finite displacements in r²SCAN+rVV10", "program": "The DFT code for the forces and phonopy 4.13 for the interpolation, with our own scripts for the force constants and sums", "known_error": "In our tests of r²SCAN on insulators without moments, the highest optical frequency at Γ, without any longitudinal shift, was typically 1.3% from the measured one (91 crystals) and the entropy at 298 K 1.2% (62), with nine in ten within about 6 and 4%, but one soft polar mode was 30% too low."}, "notes": ["The force constants are from frozen waves at 6 distinct wavevectors, on a superlattice that is at least 13 Å across.", "The LO–TO splitting is from Born charges and ε∞ found by perturbation theory with r²SCAN.", "The optical frequencies at Γ are without the shift of the longitudinal modes.", "The sums over the modes are given whether or not the crystal survives to each temperature, and leave out anharmonicity and thermal expansion.", "An instability between the calculated wavevectors could be missed, as could a weak one to a uniform strain.", "The Debye temperature is that of a Debye spectrum with the same mean frequency, and can lie far from the usual one, which rests on the sound waves.", "The dispersion's lines are in the reciprocal axes of the conventional cell, and run from Γ up to the wave that doubles the primitive cell. A point with * is interpolated, which is least sure for the lowest branches, and can make a real mode imaginary. At ζ = 0 the longitudinal modes have their shift for that direction. Only the lowest and the highest modes are listed, and … stands for the rest.", "The vibrations are calculated without spin–orbit coupling, which can shift them with such heavy atoms.", "The remaining notes are on the crystal's structure and ground state.", "Where empty 5f levels set the gap, that in r²SCAN+rVV10 can be far narrower than a hybrid functional's, and we haven't tested it against measurement.", "With spin–orbit coupling a gap in r²SCAN+rVV10 is usually too narrow, so it needn't be nearer the real one than the gap without."], "values": {"has_imaginary_modes": false, "highest_frequency_cm-1": 3549, "optical_frequencies_at_gamma_cm-1": [50, 50, 64, 64, 69, 100, 100, 105, 105, 106, 109, 116, 125, 125, 150, 151, 169, 169, 177, 177, 180, 180, 186, 189, 189, 194, 199, 199, 211, 229, 229, 230, 230, 231, 240, 241, 243, 243, 243, 243, 251, 291, 299, 299, 299, 299, 309, 386, 397, 444, 460, 466, 472, 472, 472, 472, 493, 524, 536, 536, 541, 549, 549, 552, 552, 556, 602, 602, 612, 633, 649, 657, 692, 692, 698, 710, 710, 711, 724, 726, 743, 771, 771, 816, 816, 826, 844, 916, 921, 982, 992, 995, 998, 998, 1005, 1008, 1008, 1015, 1110, 1677, 1677, 1679, 1679, 1697, 1701, 1706, 1712, 3348, 3349, 3413, 3413, 3415, 3415, 3455, 3468, 3498, 3498, 3498, 3502, 3502, 3504, 3525, 3546], "highest_longitudinal_frequency_at_gamma_cm-1": 3547, "frequencies_at_zone_boundary_cm-1": {"Z": [20, 20, 41, 48, 48, 59, 59, 70, 96, 96, 108, 115, 115, 121, 121, 127, 130, 142, 148, 156, 172, 172, 178, 180, 180, 182, 182, 188, 200, 200, 201, 209, 228, 228, 231, 231, 236, 237, 242, 244, 244, 245, 245, 250, 292, 298, 298, 298, 298, 316, 388, 398, 442, 463, 466, 473, 473, 473, 473, 493, 518, 537, 537, 538, 538, 542, 561, 561, 561, 601, 601, 619, 634, 650, 655, 694, 694, 702, 708, 709, 709, 726, 745, 765, 771, 771, 816, 816, 835, 845, 899, 940, 982, 991, 998, 998, 1005, 1007, 1007, 1010, 1013, 1137, 1677, 1677, 1679, 1679, 1696, 1701, 1708, 1720, 3348, 3350, 3413, 3413, 3416, 3416, 3458, 3463, 3498, 3498, 3500, 3502, 3502, 3525, 3544, 3549], "X": [40, 40, 43, 43, 82, 82, 87, 87, 94, 94, 102, 102, 118, 118, 123, 123, 138, 138, 143, 143, 164, 164, 181, 181, 185, 185, 196, 196, 204, 204, 205, 205, 225, 225, 226, 226, 239, 239, 242, 242, 249, 249, 265, 265, 298, 298, 307, 307, 316, 316, 392, 392, 450, 450, 468, 468, 471, 471, 482, 482, 526, 526, 542, 542, 548, 548, 551, 551, 601, 601, 603, 603, 637, 637, 665, 665, 694, 694, 709, 709, 716, 716, 745, 745, 788, 788, 796, 796, 849, 849, 921, 921, 983, 983, 997, 997, 1005, 1005, 1011, 1011, 1103, 1103, 1680, 1680, 1684, 1684, 1699, 1699, 1706, 1706, 3348, 3348, 3415, 3415, 3431, 3431, 3464, 3464, 3498, 3498, 3502, 3502, 3502, 3502, 3533, 3533], "R": [40, 40, 45, 45, 86, 86, 87, 87, 97, 97, 111, 111, 116, 116, 125, 125, 133, 133, 142, 142, 165, 165, 177, 177, 182, 182, 195, 195, 197, 197, 206, 206, 226, 226, 232, 232, 238, 238, 244, 244, 248, 248, 262, 262, 296, 296, 312, 312, 314, 314, 392, 392, 446, 446, 467, 467, 471, 471, 482, 482, 527, 527, 540, 540, 545, 545, 552, 552, 598, 598, 614, 614, 641, 641, 651, 651, 698, 698, 708, 708, 719, 719, 746, 746, 788, 788, 796, 796, 840, 840, 924, 924, 983, 983, 998, 998, 1006, 1006, 1014, 1014, 1099, 1099, 1679, 1679, 1686, 1686, 1699, 1699, 1708, 1708, 3348, 3348, 3415, 3415, 3429, 3429, 3459, 3459, 3499, 3499, 3501, 3501, 3511, 3511, 3531, 3531], "A": [56, 56, 73, 73, 79, 79, 87, 87, 100, 100, 113, 113, 113, 113, 144, 144, 146, 146, 153, 153, 156, 156, 158, 158, 171, 171, 190, 190, 202, 202, 205, 205, 226, 226, 230, 230, 237, 237, 247, 247, 257, 257, 270, 270, 289, 289, 315, 315, 332, 332, 390, 390, 445, 445, 463, 463, 475, 475, 475, 475, 522, 522, 540, 540, 552, 552, 560, 560, 593, 593, 616, 616, 646, 646, 651, 651, 689, 689, 705, 705, 716, 716, 742, 742, 784, 784, 818, 818, 838, 838, 920, 920, 982, 982, 987, 987, 1006, 1006, 1019, 1019, 1109, 1109, 1676, 1676, 1697, 1697, 1698, 1698, 1700, 1700, 3348, 3348, 3418, 3418, 3431, 3431, 3458, 3458, 3497, 3497, 3504, 3504, 3505, 3505, 3529, 3529], "M": [56, 56, 59, 59, 77, 77, 87, 87, 103, 103, 115, 115, 118, 118, 134, 134, 149, 149, 156, 156, 156, 156, 161, 161, 165, 165, 193, 193, 201, 201, 217, 217, 227, 227, 229, 229, 236, 236, 242, 242, 255, 255, 274, 274, 290, 290, 311, 311, 332, 332, 390, 390, 451, 451, 462, 462, 475, 475, 475, 475, 522, 522, 542, 542, 545, 545, 564, 564, 587, 587, 621, 621, 647, 647, 649, 649, 688, 688, 708, 708, 719, 719, 739, 739, 783, 783, 819, 819, 840, 840, 920, 920, 982, 982, 987, 987, 1002, 1002, 1018, 1018, 1113, 1113, 1677, 1677, 1694, 1694, 1698, 1698, 1700, 1700, 3348, 3348, 3416, 3416, 3435, 3435, 3458, 3458, 3497, 3497, 3501, 3501, 3505, 3505, 3529, 3529]}, "dispersion_cm-1": {"(ζ, 0, 0)": {"ζ = 0": [0, 0, 0, 50, 50, 64, 69, 69, 100, 100, 105, 105, 106, 109, 116, 125, 125, 150, 151, 169, 169, "…", 3501, 3502, 3502, 3504, 3525, 3546], "ζ = 1/4*": [20, 23, 48, 56, 66, 71, 78, 80, 91, 96, 99, 106, 112, 115, 122, "…", 3501, 3502, 3503, 3527, 3541], "ζ = 1/2": [40, 40, 43, 43, 82, 82, 87, 87, 94, 94, 102, 102, 118, 118, 123, 123, 139, 139, 143, 143, 164, 164, 181, 181, 185, 185, 196, 196, 204, 204, "…", 3464, 3464, 3498, 3498, 3502, 3502, 3502, 3502, 3533, 3533]}, "(ζ, ζ, 0)": {"ζ = 0": [0, 0, 0, 50, 50, 64, 69, 69, 100, 100, 105, 105, 106, 109, 116, 125, 125, 150, 151, 169, 169, "…", 3501, 3502, 3502, 3504, 3525, 3546], "ζ = 1/4*": [28, 56, 60, 64, 71, 75, 81, 84, 87, 93, 108, 112, 113, 120, 120, "…", 3502, 3502, 3504, 3528, 3538], "ζ = 1/2": [56, 56, 59, 59, 77, 77, 87, 87, 103, 103, 115, 115, 118, 118, 134, 134, 149, 149, 156, 156, 157, 157, 161, 161, 165, 165, 193, 193, 201, 201, "…", 3458, 3458, 3497, 3497, 3501, 3501, 3505, 3505, 3529, 3529]}, "(0, 0, ζ)": {"ζ = 0": [0, 0, 0, 50, 50, 64, 64, 69, 100, 100, 105, 105, 106, 112, 116, 125, 125, 150, 153, 169, 169, 177, 177, "…", 3498, 3498, 3502, 3502, 3525, 3546, 3547], "ζ = 1/4*": [13, 13, 29, 50, 50, 61, 61, 70, 98, 98, 109, 110, 110, 113, 124, 124, 125, 144, 152, 170, 170, 174, "…", 3499, 3502, 3502, 3525, 3545, 3549], "ζ = 1/2": [20, 20, 41, 48, 48, 59, 59, 70, 96, 96, 108, 115, 115, 121, 121, 127, 130, 142, 148, 156, 172, 172, "…", 3500, 3502, 3502, 3525, 3544, 3549]}}, "density_of_states": {"bin_width_cm-1": 200, "percent_of_modes": [23, 18, 14, 13, 7, 5, 0, 0, 6, 0, 0, 0, 0, 0, 0, 0, 2, 11]}, "mean_frequency_cm-1": 908, "mean_frequency_by_element_cm-1": {"Li": 423, "U": 143, "H": 1693, "P": 636, "O": 431}, "debye_temperature_of_the_mean_frequency_K": 1741, "widest_gap_cm-1": 1627, "branch_groups": [{"branches": 44, "range_cm-1": [0, 274], "kinetic_energy_percent": {"O": 77, "U": 12}}, {"branches": 6, "range_cm-1": [289, 345], "kinetic_energy_percent": {"O": 81}}, {"branches": 2, "range_cm-1": [386, 398], "kinetic_energy_percent": {"O": 95}}, {"branches": 8, "range_cm-1": [442, 493], "kinetic_energy_percent": {"Li": 47, "O": 39, "H": 13}}, {"branches": 28, "range_cm-1": [518, 819], "kinetic_energy_percent": {"H": 70, "O": 22}}, {"branches": 2, "range_cm-1": [826, 850], "kinetic_energy_percent": {"O": 80, "H": 19}}, {"branches": 2, "range_cm-1": [899, 943], "kinetic_energy_percent": {"O": 75, "H": 14, "U": 10}}, {"branches": 10, "range_cm-1": [980, 1138], "kinetic_energy_percent": {"O": 58, "P": 24, "H": 18}}, {"branches": 8, "range_cm-1": [1676, 1721], "kinetic_energy_percent": {"H": 94}}, {"branches": 2, "range_cm-1": [3348, 3350], "kinetic_energy_percent": {"H": 95}}, {"branches": 6, "range_cm-1": [3413, 3468], "kinetic_energy_percent": {"H": 94}}, {"branches": 8, "range_cm-1": [3497, 3549], "kinetic_energy_percent": {"H": 95}}], "zero_point_energy_meV_per_atom": 168.8, "vibrational_free_energy_meV_per_atom": {"50 K": 169, "100 K": 167, "200 K": 160, "298 K": 147, "600 K": 81, "1000 K": -50}, "vibrational_entropy_J_per_K_mol_atoms": {"50 K": 1.4, "100 K": 4.3, "200 K": 10.1, "298 K": 15.0, "600 K": 26.3, "1000 K": 36.3}, "isochoric_heat_capacity_J_per_K_mol_atoms": {"50 K": 2.6, "100 K": 6.1, "200 K": 10.7, "298 K": 13.8, "600 K": 18.4, "1000 K": 20.8}, "isochoric_specific_heat_at_298_K_J_per_g_K": 0.651, "mean_on_site_force_constant_N_per_m": {"Li": 84, "U": 782, "H": 264, "P": 987, "O": 405}, "rms_displacement_along_one_axis_at_298_K_Å": {"Li": 0.148, "U": 0.096, "H": 0.191, "P": 0.1, "O": 0.138}, "rms_displacement_along_one_axis_at_0_K_Å": {"Li": 0.089, "U": 0.032, "H": 0.143, "P": 0.044, "O": 0.071}, "rms_displacement_by_axis_at_298_K_Å": {"Li": {"c": 0.146, "perpendicular to c": 0.149}, "U": {"c": 0.112, "perpendicular to c": 0.087}, "H": {"c": 0.186, "perpendicular to c": 0.194}, "P": {"c": 0.118, "perpendicular to c": 0.09}, "O": {"c": 0.137, "perpendicular to c": 0.139}}}, "structure": {"origin_choice": 2, "cell": {"a": 6.874, "c": 8.987}, "sites": [["Li", "2a", 0.25, 0.75, 0], ["U", "2c", 0.25, 0.25, 0.3989], ["H", "8g", 0.0807, 0.1058, 0.8838], ["H", "8g", 0.0761, 0.8348, 0.2293], ["P", "2b", 0.25, 0.75, 0.5], ["O", "2c", 0.25, 0.25, 0.2003], ["O", "2c", 0.25, 0.25, 0.5973], ["O", "8g", 0.0308, 0.8063, 0.1284], ["O", "8g", 0.0798, 0.6924, 0.6021]], "relaxed_in": "r²SCAN+rVV10", "starting_structure": "a measured one from the Crystallography Open Database"}, "ground_state": {"method": "r²SCAN+rVV10", "program": "dft", "energy_above_hull_meV_per_atom": 0, "magnetic_order": "none"}, "notes_on_the_results": {"notes": ["The zone's boundary is listed only where a wave doubles the cell. The softest mode there has 62% of its kinetic energy on U and 29% on O, and moves the atoms mostly perpendicular to c."]}, "run_times": {"this_property": ["r²SCAN+rVV10 single point, 148 runs: from 9 s (42 atoms, 32 k-points) to 30 s (84 atoms, 16 k-points) on 16 vCPUs (AMD EPYC), summing to 52 min.", "r²SCAN DFPT permittivity and Born charges with their ground state (42 atoms, 36 k-points): 2.5 min on 16 vCPUs (AMD EPYC).", "phonopy, phonon spectrum and thermal properties from given force constants (42 atoms): 10 s on 4 vCPUs (AMD EPYC).", "phonopy, phonon density of states from given force constants (42 atoms): 4 s on 4 vCPUs (AMD EPYC).", "phonopy, phonon dispersion from given force constants (42 atoms): 3 s on 4 vCPUs (AMD EPYC).", "Together these used 14 vCPU-hours."]}}